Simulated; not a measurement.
{"defect": "interstitial O", "place": "1.5 Å from the electrode's outer plane at interface 2", "stack": "monoclinic HfO₂(010) between Mo(110) electrodes with 5.6 more O per nm²", "series": ["Interstitial O, in a stack of monoclinic HfO₂(010) between Mo(110) electrodes with 5.6 more O per nm², by its depth", "Interstitial O at the interface, for monoclinic HfO₂ between electrodes, by the electrode", "Interstitials at interface 2, in a stack of monoclinic HfO₂(010) between Mo(110) electrodes with 5.6 more O per nm², by the element"], "model": "The clean cell has 255 atoms and an area of 107 Å², with sides of 10.6 and 10.2 Å. It repeats the electrode and the oxide with no vacuum, so it's a shorted capacitor with two interfaces, whose outer planes of metal are 21.5 Å apart. The electrode is 5 atomic planes of bcc Mo(110). It's strained by +2.5% and −1.0% in the plane, to fit the oxide, which has r²SCAN's lattice. The oxide has 6 O atoms beyond its formula for each interface. From interface 1 to 2, its planes of 8 cations have 14, 16, 16, 16, 16, 16, 16 and 14 O atoms before, between and after them. The learned potential PET-MAD annealed its faces from 2200 K, with springs that kept the electrode whole and the layers from mixing. r²SCAN took the lowest of 3 such stacks, tried 14 local disturbances on it (none of the last round lowered it by over 0.06 eV), and relaxed its atoms and period. It is one model, and a real interface has many structures.", "method": "Plane-wave PAW DFT, with waves that fade out about a cutoff of 510 eV and end at 561, a shifted 2×2×1 k-mesh and 0.2 eV of Gaussian smearing, extrapolated to none. The meta-GGA r²SCAN relaxed all the atoms. The screened hybrid HSE06, the meta-GGA LAK and the GGA PBEsol are single points on its structures. Each functional's last run had a search for lower electronic states, and a free spin unless a note says otherwise. A hybrid gives the oxide the widest gap of these, and is the least suited to the metal. The learned potential PET-MAD tried it in 14 voids of this region, and relaxed 29 more starts around the best. r²SCAN relaxed 5 of the resulting forms. Before r²SCAN's lowest form was chosen, another learned potential relaxed 64 distortions of the best so far, and r²SCAN relaxed 3 of the new forms that it gave. The lattice is the clean stack's. Every formation energy includes r²SCAN's step to a 4×4×1 mesh, which is +0.02 eV. The oxide's band edges are its bulk's in the same functional, lined up by the potential at its inner atoms. The cell is neutral, so any charge on the defect comes from the electrodes, whose Fermi level sets it. Every value is for this cell's 9.4 × 10¹³ defects per cm², with no correction to a lone defect. Inside the oxide that density favours smaller charges, lowers a positive defect's levels and raises a negative one's. No value has vibrations or temperature.", "known_errors": "Against 10 measured barriers for electrons, in stacks with stoichiometric interfaces, HSE06 was 1.34 eV off on average (42% of their size), mostly too low. That failed our check, as it did no better between like cases than predicting no change. Against 8 measured barriers for electrons, in stacks with oxidised interfaces, HSE06 was 0.80 eV off on average (25% of their size), mostly too low. That failed our check, as it did no better between like cases than predicting no change. A defect's shift of the barrier had the measured sign in 9 of 9 cases in HSE06, as a median over sites, though 7 of those medians were under 0.1 eV. No formation energy or size of a shift was checked. Where this model's barriers differ from a real gate's, a defect inside the oxide can take another charge there, and its energy differs by about its charge times that. In r²SCAN, doubling the cell's area (at one k-point) lowered the formation energies of charged defects inside the oxide by 0.07 to 0.21 eV in HfO₂ (four cases, averaging 3.5% of their mean size) and by 0.4 to 0.5 eV in SiO₂ (three, 23%). It moved two in amorphous Al₂O₃ by −0.1 and +0.7 eV, the second of which had rebuilt the small cell's glass, and two at an interface by up to 0.06 eV. A harder search, from other random starts, agreed within 0.02 eV in 22 of 23 sampled cases, and lowered one O vacancy in a glass by 1.4 eV (23%). Both used only PET-MAD. Further starts from another learned potential lowered 5 of 50 cases by over 0.1 eV, by a median of 0.4 eV (19%) and up to 4.8, and the method says whether this case had those. No search annealed, so a lower form can still be missed, above all in a glass.", "conventions": "A formation energy exchanges atoms with O₂ molecules. Edges and peaks count from the Fermi level, and the near atoms' places from the defect, with z rising through the oxide from interface 1 to 2. The barrier runs from the Fermi level to the oxide's conduction edge. The bands' shift fades towards a far electrode because the two are shorted. The barrier's shift follows that of the bands back to the nearer interface, and a positive one raises the electrode's effective work function. A peak is one in the density of Kohn–Sham states on the oxide's atoms near the defect, between −5 and +2.8 eV, and isn't a charge transition level. An orbital of both spins that lay wholly on those atoms would count as two states.", "formation_energy_eV": {"HSE06": -3.76, "LAK": -3.8, "r²SCAN": -3.98, "PBEsol": -3.92}, "electron_barrier_of_the_clean_interface_eV": {"HSE06": 1.6, "LAK": 1.36, "r²SCAN": 1.21, "PBEsol": 0.95}, "shift_of_that_barrier_eV": {"HSE06": 0.03, "LAK": 0.02, "r²SCAN": 0.02, "PBEsol": 0.01}, "agreement_of_the_functionals": {"formation_energy": "the same sign in all, with a spread of 0.22 eV, or 6% of its mean size", "shift_of_the_barrier": "within 0.02 eV of zero in some, with a spread of 0.02 eV"}, "relaxed_structure": {"r²SCAN": {"bonds_angstrom": {"O256": {"Hf234": 1.98, "Mo14": 2.0, "Mo13": 2.06}}, "largest_move_of_a_host_atom_angstrom": {"within 5 Å": 0.27, "beyond": 0.04}, "near_atoms_angstrom": {"O256": [0.0, 0.0, 0.0], "Hf234": [1.23, -0.9, -1.27], "Mo14": [0.11, 1.31, 1.51], "Mo13": [-0.19, -1.43, 1.48], "O239": [-2.39, 0.43, -0.5], "O240": [-0.02, -2.52, -0.3], "O255": [2.54, 0.4, -0.25], "O242": [-0.6, 2.78, -0.16], "O226": [1.45, 0.87, -2.42], "Mo2": [-2.65, 0.48, 1.52], "Mo9": [2.67, -0.85, 1.45], "O222": [0.07, -1.71, -2.81], "O238": [2.52, -2.15, -0.25], "Hf231": [-2.11, 2.01, -1.69], "O215": [-1.21, 0.9, -3.18], "Mo10": [2.8, 1.84, 1.37], "O251": [-2.81, -2.26, -0.48]}}}, "other_minima_without_the_electronic_search": {"r²SCAN": [{"eV_higher": 0.03, "bonded_to": "two Mo and one Hf"}, {"eV_higher": 0.37, "bonded_to": "two Hf and one Mo"}]}, "electrons": {"HSE06": {"oxide_edges_nearest_the_defect_in_the_clean_stack_eV": {"valence": -4.08, "conduction": 1.6}, "those_edges_as_the_layer_of_defects_shifts_them_eV": {"valence": -4.05, "conduction": 1.63}, "peaks_that_it_adds_in_that_gap": "none found", "bader_electrons_gained_by_the_electrode": -0.95, "bader_charges": {"O256": -1.23, "Hf234": 2.71, "Mo14": 0.52, "Mo13": 0.57}, "their_changes_from_the_clean_stack": {"Hf234": 0.12, "Mo14": 0.3, "Mo13": 0.37}, "spin_on_the_near_atoms_muB": 0.0, "shift_of_the_oxide's_bands_eV_by_distance_from_that_interface": {"5 Å": 0.03, "8 Å": 0.02, "11 Å": 0.02, "14 Å": 0.01, "17 Å": 0.01}}, "LAK": {"oxide_edges_nearest_the_defect_in_the_clean_stack_eV": {"valence": -3.45, "conduction": 1.36}, "those_edges_as_the_layer_of_defects_shifts_them_eV": {"valence": -3.42, "conduction": 1.38}, "peaks_that_it_adds_in_that_gap": "none found", "bader_electrons_gained_by_the_electrode": -0.97, "bader_charges": {"O256": -1.24, "Hf234": 2.73, "Mo14": 0.5, "Mo13": 0.57}, "their_changes_from_the_clean_stack": {"Hf234": 0.13, "Mo14": 0.3, "Mo13": 0.36}, "spin_on_the_near_atoms_muB": 0.0, "shift_of_the_oxide's_bands_eV_by_distance_from_that_interface": {"5 Å": 0.02, "8 Å": 0.01, "11 Å": 0.01, "14 Å": 0.01, "17 Å": 0.01}}, "r²SCAN": {"oxide_edges_nearest_the_defect_in_the_clean_stack_eV": {"valence": -3.37, "conduction": 1.21}, "those_edges_as_the_layer_of_defects_shifts_them_eV": {"valence": -3.36, "conduction": 1.23}, "peaks_that_it_adds_in_that_gap": "none found", "bader_electrons_gained_by_the_electrode": -0.92, "bader_charges": {"O256": -1.2, "Hf234": 2.67, "Mo14": 0.51, "Mo13": 0.56}, "their_changes_from_the_clean_stack": {"Hf234": 0.13, "Mo14": 0.3, "Mo13": 0.36}, "spin_on_the_near_atoms_muB": 0.0, "shift_of_the_oxide's_bands_eV_by_distance_from_that_interface": {"5 Å": 0.02, "8 Å": 0.01, "11 Å": 0.01, "14 Å": 0.01, "17 Å": 0.0}}, "PBEsol": {"oxide_edges_nearest_the_defect_in_the_clean_stack_eV": {"valence": -3.03, "conduction": 0.95}, "those_edges_as_the_layer_of_defects_shifts_them_eV": {"valence": -3.02, "conduction": 0.96}, "peaks_that_it_adds_in_that_gap": "none found", "bader_electrons_gained_by_the_electrode": -0.86, "bader_charges": {"O256": -1.14, "Hf234": 2.55, "Mo14": 0.5, "Mo13": 0.55}, "their_changes_from_the_clean_stack": {"Hf234": 0.13, "Mo14": 0.3, "Mo13": 0.35}, "spin_on_the_near_atoms_muB": 0.0, "shift_of_the_oxide's_bands_eV_by_distance_from_that_interface": {"5 Å": 0.01, "8 Å": 0.01, "11 Å": 0.0, "14 Å": 0.0, "17 Å": 0.0}}}, "run_times": ["survey of an interstitial's places with the learned potential PET-MAD (256 atoms): 112 s on 16 vCPUs (Intel Xeon).", "search of the defect's forms with the learned potential PET-MAD (256 atoms): 264 s on 16 vCPUs (Intel Xeon).", "relaxation with r²SCAN, 9 runs (255 to 256 atoms): 154 to 1,318 s each on 16 vCPUs (AMD EPYC, Intel Xeon).", "single point with r²SCAN, 4 runs (255 to 256 atoms): 282 to 1,104 s each on 32 vCPUs (AMD EPYC).", "relaxations with a learned potential, and not DFT (256 atoms): 12 s on one shared H100.", "single point with HSE06, 2 runs (255 to 256 atoms): 253 to 310 s each on one H100.", "single point with LAK, 2 runs (255 to 256 atoms): 1,452 to 1,455 s each on 32 vCPUs (AMD EPYC).", "single point with PBEsol, 2 runs (255 to 256 atoms): 464 to 727 s each on 32 vCPUs (AMD EPYC)."]}